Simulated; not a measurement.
{"formula": "BeSeO3·H2O", "space_group": "P2_12_12_1", "property": "point defect", "of": {"defect": "F on O's site", "site": ["O", "4a", 0.2336, 0.4152, 0.142]}, "method": {"name": "r²SCAN supercell at one k-point, searched from several starting structures in PBEsol, corrected for its size, and set against HSE06's band edges", "program": "VASP 6.6.1, with our DFT code for the band edges and the permittivity, and pydefect 0.10.1 for the correction"}, "notes": ["Only the nearest neighbours are listed, so longer bonds may be left out.", "The remaining notes are on the crystal's structure and ground state.", "The gap in r²SCAN is typically 20 to 30% too narrow, by our tests."], "caution": "Some of these results are doubtful; see the notes after them.", "values": {"stable_charges": null, "transition_levels": null, "formation_energy_with_fermi_level_at_valence_band_top_eV": null, "formation_energy_with_fermi_level_in_mid_gap_eV": null}, "structure": {"cell": {"a": 5.593, "b": 7.524, "c": 7.819}, "sites": [["Be", "4a", 0.114, 0.2383, 0.2323], ["H", "4a", 0.1325, 0.5918, 0.5588], ["H", "4a", 0.2269, 0.5381, 0.1845], ["Se", "4a", 0.2077, 0.0842, 0.5764], ["O", "4a", 0.091, 0.0874, 0.0836], ["O", "4a", 0.1614, 0.767, 0.2117], ["O", "4a", 0.21, 0.8302, 0.8841], ["O", "4a", 0.2336, 0.4152, 0.142]], "relaxed_in": "r²SCAN", "starting_structure": "a calculated one from the Materials Project"}, "ground_state": {"method": "r²SCAN", "program": "our DFT code", "energy_above_hull_meV_per_atom": 0, "magnetic_order": "none"}, "notes_on_the_results": {"notes": ["Charges from +1 to −1 were calculated, in a supercell of 128 atoms whose images lie 11.2 Å apart. There, at one mean-value k-point, away from Γ, VASP relaxed 14 defect structures with PBEsol, and then, with r²SCAN, the best at each charge that the defect held. A relaxation stops, often at its first step in the second functional, once it is predicted to gain under 4 meV more in the first or 8 meV in the second, and that gain is counted. One that runs out of steps may have up to 50 meV left. The size correction (after Kumagai and Oba) uses a static permittivity of 4.4 to 6.1 by axis. Of three sites it is on the one that is lowest at a charge of +1, by 0.22 and 0.32 eV in PBEsol. Its other charges were started only there, and on another site its levels may differ. Of the four sites that O has, only three were calculated.", "The band edges are HSE06's, by our DFT code, 6.6 eV apart. Aligned by the mean electrostatic potential, HSE06's valence-band top lies 0.70 eV below r²SCAN's, and its conduction-band bottom 0.45 eV above r²SCAN's, whose gap is 5.43 eV with the supercell's settings. Unless it is said below, a deep level stays put while those edges move, so its depth changes by that edge's shift.", "The defect's levels aren't settled, since at a charge of 0 a run didn't finish or didn't settle.", "The study goes on without counting those runs of the defect, so none of the numbers below is settled. As the Fermi level rises through the gap, the defect's charge goes from +1 to 0, then −1. (+1/0) lies 2.95 eV above the valence-band top and 3.63 eV below the conduction-band bottom: its electron traps itself on a single Se (one with 3 O neighbours). That comes from the closed shell's own orbital, counted from the band edge, which avoids the self-interaction that spreads such a carrier. This level moves with that edge, so HSE06's shift is no part of its depth. (0/−1) isn't settled: it comes out 4.92 eV above the valence-band top and 1.65 eV below the conduction-band bottom, but would move towards the trapped electron's level by as much as that one is too deep. The crossing (+1/−1) doesn't depend on that, and lies 3.94 eV above the valence-band top. A missing state could only deepen the donor level.", "At a charge of +1, it has 1 Be at 1.61 Å and 2 H at 1.61 to 1.64 Å, where O had 2 H at 0.99 Å and 1 Be at 1.65 Å. At a charge of −1, it has 1 Be at 1.48 Å, where O had 2 H at 0.99 Å and 1 Be at 1.65 Å (of which 2 H are now 2.23 to 2.31 Å away), and lies 1.0 Å off the site, and 2 H atoms have moved 1.0 to 1.1 Å off their sites. At a charge of 0 the defect has the trapped electron. 50% of its orbital is on one Se, with 39% in all on three O nearby. The Se's 3 bonds to O, of 1.68 to 1.85 Å, lengthen by between 0.03 and 0.44 Å. The Se moves 0.33 Å relative to those neighbours.", "Formation energy, not settled: 1.31 eV with the Fermi level in mid-gap (−1.64 eV at the valence-band top and −0.34 eV at the conduction-band bottom), under the conditions of growth that favour the defect most, with chemical potentials, counted from the elements at 0 K, of −2.67 eV for F and −1.10 eV for O, in equilibrium with O₂ gas at 1000 K and 1 bar, elemental Se, solid H₂O from the Materials Project and solid BeF₂ from the Materials Project. Where the energy is below zero, the defect would form until it had moved the Fermi level.", "At a charge of 0 the defect can capture a hole from the valence-band top, which frees 2.95 eV. Its luminescence isn't settled, since its levels aren't, so these numbers are only for information. The atoms then move, by 4.4 amu^½ Å in mass-weighted distance, and give 1.56 eV to phonons, so the emission peaks at 1.39 eV. Of that relaxation, 0.31 eV is the correction for the cell's size, mostly for the ions' polarisation beyond it. The motion and its forces are only those within the cell. By the forces that set off that motion, the phonons' mean energy is 77 meV, and so the Huang–Rhys factor is 20. That makes the band 0.82 eV wide at half its height in the cold, and 0.86 eV at 300 K. The two states' parabolas cross 0.31 eV up, which is the classical barrier to capture without light. Any error in HSE06's gap passes into these energies.", "At a charge of 0 at least one starting structure didn't settle, or rearranged the whole cell, and is left out."], "on_the_method": {"known_error": "Twenty donors' levels were 0.15 eV from measured ones on average, but the seven deeper than 0.1 eV were 0.4 off and the worst 1.4; formation energies were 0.5 eV off for Schottky and Frenkel pairs, nearly all in halides, and a like calculation of neutral oxygen vacancies was 0.8 eV off."}}, "run_times": {"this_property": ["Our DFT code, r²SCAN single point (32 atoms, 36 k-points): 30 s on 4 vCPUs (Intel Xeon).", "Our DFT code, HSE06 single point with band energies (32 atoms, 16 k-points, bands at 1 k-point): 62 s on 16 vCPUs (AMD EPYC).", "Our DFT code, r²SCAN single point with band energies (32 atoms, 54 k-points, bands at 4 k-points): 25 s on 4 vCPUs (AMD EPYC).", "Our DFT code, r²SCAN DFPT Γ-point phonons, permittivity and Born charges with their ground state (32 atoms, 36 k-points, further k-points of its own for the field's response): 80 s on 16 vCPUs (AMD EPYC).", "pydefect, finite-size charge corrections, 18 runs: 2 to 4 s each on 4 vCPUs (AMD EPYC), summing to 47 s.", "Its runs, timed or not, include those on the perfect crystal, and any on an element, but not those behind its hull of competing phases."]}}